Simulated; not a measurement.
{"material": "amorphous Zn₅₁Sn₄₉ oxide", "family": "amorphous oxide semiconductors", "design": {"base": "Sn", "second": "Zn", "second_percent": 51, "third": null, "third_percent": 0, "fourth": null, "fourth_percent": 0}, "nominal_atomic_percent": {"O": 59.84, "Sn": 19.68, "Zn": 20.48}, "method": "One cell of this glass, which learned potentials quenched from the melt and DFT then relaxed. One cell's values scatter about the glass's. Springs kept the hot anions from pairing. So fast a quench leaves more disorder than a real glass has, and the composition may really crystallise or unmix. VASP then calculated the cells in r²SCAN+rVV10 at one k-point, without spin. A cell counts as relaxed if no force is over 0.15 eV/Å. A learned potential proposes how the ions follow a strain or a field, and directions in which it slides are pinned. That can leave one cell's modulus a fifth too high. The moduli are Voigt's averages, an upper bound. Neighbours are counted within 1.32 times the cation's usual distance to its three nearest anions, and their means are over the cations. The mean bond length averages each kind of bond's median. The formation energy is from the elements' crystals and molecules, whose runs had their own cutoff and k-meshes, with no correction. The electrons' responses are plain r²SCAN's. The spectrum is of independent electrons on a finer mesh, with the empty bands raised by HSE06's shift. Tauc's line is fitted where α is 30,000 to 200,000 per cm, and no gap is given where it ends well below the cells' lowest transitions. The index is at 633 nm, from ε∞ in a finite field, with that spectrum's dispersion.", "check_against_measurements": {"summary": "Against measurements on dense films and bulk glasses of oxides and oxynitrides, this method's mean error, and its root-mean-square error in a change, were: density 1% low and 5% (45 cases); Young's modulus 18% low and 21% (29 cases); index 1% high and 3% (34 cases); dielectric constant κ 3% low and 37% (76 cases); Tauc gap 13% low and 23% (31 cases, and 1 with no value). Over amorphous materials of all sorts, they were 1% high and 2% for 50 bond lengths, and 1% high and 13% for 53 coordination numbers. No formation energy or thermal conductivity was compared.", "properties": {"density": {"bar": "met", "least_change_taken_as_resolved": "12%"}, "Young's modulus": {"bar": "missed, with an error in a change of 21% (23% among films), against a bar of 11% and 64% for predicting no change", "least_change_taken_as_resolved": "26%"}, "refractive index": {"bar": "missed, with an error in a change of 4.1% among films, against a bar of 3.5% and 19% for predicting no change", "least_change_taken_as_resolved": "7%"}, "dielectric constant κ": {"bar": "missed, with an error in a change of 37% (45% among films), against a bar of 15% and 90% for predicting no change", "least_change_taken_as_resolved": "57%"}, "mean bond length": {"bar": "missed, with an error in a change of 2.7% among films, against a bar of 2% and 22% for predicting no change", "least_change_taken_as_resolved": "4%"}, "mean coordination number": {"bar": "missed, with an error in a change of 13% (15% among films), against a bar of 10% and 69% for predicting no change", "least_change_taken_as_resolved": "17%"}}}, "atoms_in_the_cell": {"O": 61, "Sn": 20, "Zn": 21}, "density_g_per_cm3": 6.142, "youngs_modulus_gpa": 118.148, "mean_coordination": 5.024, "mean_bond_length_angstrom": 2.037, "formation_energy_ev_per_atom": -1.68, "bulk_modulus_gpa": 126.103, "shear_modulus_gpa": 43.959, "failures": [], "structure_from_the_learned_potential": {"cubic_cell_side_angstrom": 10.858, "positions_angstrom": {"O": [[2.664, 4.062, 6.192], [4.505, 6.746, 3.589], [5.225, 4.498, 4.387], [10.729, 5.493, 1.906], [8.296, 0.298, 10.821], [3.844, 1.284, 8.407], [3.594, 6.989, 9.593], [7.249, 2.301, 4.598], [3.333, 10.569, 3.02], [0.51, 10.407, 1.76], [4.361, 1.171, 5.648], [8.047, 4.698, 6.045], [1.508, 1.605, 4.566], [6.449, 5.583, 9.171], [4.093, 9.264, 5.149], [6.896, 2.748, 9.97], [10.018, 3.718, 4.036], [5.838, 5.021, 0.894], [10.029, 1.561, 9.241], [9.976, 1.596, 1.913], [2.258, 7.304, 5.74], [0.396, 7.59, 0.203], [8.562, 9.41, 4.328], [6.284, 8.546, 10.521], [5.654, 0.525, 0.613], [8.423, 6.442, 10.845], [7.955, 2.174, 7.315], [1.805, 10.671, 6.887], [9.029, 7.438, 8.155], [2.493, 7.931, 2.053], [7.379, 0.393, 2.526], [8.822, 4.397, 8.942], [1.747, 2.662, 8.878], [8.389, 3.672, 1.371], [1.972, 5.139, 3.895], [5.386, 3.307, 7.157], [6.594, 8.412, 7.822], [10.274, 8.924, 6.352], [9.504, 0.973, 5.182], [4.72, 6.203, 6.531], [0.155, 3.548, 10.776], [10.621, 7.792, 3.132], [5.905, 8.922, 2.511], [10.632, 3.363, 6.72], [8.695, 8.863, 1.537], [4.049, 3.764, 9.647], [4.179, 9.359, 7.831], [1.093, 9.728, 4.478], [6.208, 0.468, 8.812], [3.457, 1.855, 0.37], [6.78, 10.398, 6.058], [1.257, 8.063, 8.485], [2.386, 5.317, 0.395], [3.365, 9.777, 0.073], [1.507, 2.944, 2.033], [0.759, 10.349, 9.932], [8.88, 10.084, 8.104], [10.305, 6.244, 5.594], [7.052, 7.494, 5.448], [0.623, 5.293, 8.569], [8.027, 6.306, 2.923]], "Sn": [[5.112, 1.835, 10.022], [8.178, 0.935, 8.854], [6.992, 9.884, 1.024], [1.581, 9.175, 0.65], [4.029, 8.626, 3.195], [0.491, 7.808, 4.992], [8.968, 2.877, 5.684], [9.506, 7.015, 1.586], [3.466, 5.664, 5.08], [7.387, 7.37, 9.31], [3.478, 3.264, 7.765], [7.703, 0.365, 4.46], [5.153, 0.119, 7.169], [10.623, 3.414, 8.771], [7.543, 4.584, 10.676], [10.375, 3.56, 1.944], [1.626, 6.546, 9.722], [8.211, 8.78, 6.594], [2.748, 0.068, 4.971], [2.165, 3.332, 0.13]], "Zn": [[7.289, 8.012, 3.587], [1.783, 6.047, 2.211], [6.38, 5.598, 5.729], [2.477, 8.676, 7.157], [5.749, 5.396, 2.727], [10.519, 9.104, 8.549], [10.33, 0.593, 0.175], [4.462, 8.747, 9.707], [1.879, 0.577, 8.729], [8.013, 1.792, 1.412], [9.932, 5.87, 7.434], [5.489, 2.804, 5.251], [7.117, 3.917, 7.876], [10.009, 9.657, 2.951], [4.644, 5.569, 10.312], [3.924, 0.308, 1.381], [0.051, 10.786, 5.903], [1.112, 3.582, 4.969], [5.183, 8.056, 6.451], [0.959, 1.173, 2.779], [9.074, 5.517, 4.346]]}}, "structure_relaxed_by_dft": {"cubic_cell_side_angstrom": 10.849, "positions_angstrom": {"O": [[2.675, 4.059, 6.185], [4.52, 6.74, 3.586], [5.234, 4.494, 4.38], [10.708, 5.487, 1.91], [8.286, 0.293, 10.814], [3.835, 1.274, 8.402], [3.584, 7.002, 9.601], [7.25, 2.311, 4.591], [3.345, 10.563, 3.032], [0.522, 10.402, 1.767], [4.347, 1.174, 5.645], [8.06, 4.697, 6.06], [1.511, 1.613, 4.573], [6.44, 5.585, 9.151], [4.111, 9.263, 5.15], [6.896, 2.746, 9.957], [10.001, 3.718, 4.032], [5.837, 5.007, 0.895], [10.02, 1.563, 9.247], [9.947, 1.587, 1.927], [2.286, 7.304, 5.708], [0.396, 7.574, 0.207], [8.547, 9.406, 4.32], [6.281, 8.543, 10.509], [5.637, 0.511, 0.595], [8.408, 6.443, 10.835], [7.964, 2.166, 7.301], [1.801, 10.667, 6.88], [9.018, 7.434, 8.147], [2.491, 7.931, 2.057], [7.326, 0.406, 2.529], [8.824, 4.4, 8.93], [1.746, 2.65, 8.879], [8.379, 3.675, 1.363], [1.968, 5.137, 3.891], [5.386, 3.264, 7.162], [6.586, 8.419, 7.805], [10.266, 8.905, 6.331], [9.504, 0.973, 5.155], [4.721, 6.18, 6.535], [0.148, 3.549, 10.77], [10.591, 7.774, 3.141], [5.895, 8.903, 2.492], [10.633, 3.34, 6.714], [8.696, 8.865, 1.535], [4.057, 3.774, 9.628], [4.169, 9.354, 7.831], [1.103, 9.71, 4.468], [6.205, 0.475, 8.795], [3.475, 1.884, 0.389], [6.775, 10.402, 6.048], [1.244, 8.045, 8.462], [2.383, 5.311, 0.389], [3.352, 9.798, 0.072], [1.501, 2.937, 2.029], [0.745, 10.33, 9.924], [8.879, 10.089, 8.074], [10.31, 6.216, 5.59], [7.063, 7.474, 5.441], [0.635, 5.276, 8.542], [7.985, 6.285, 2.916]], "Sn": [[5.11, 1.83, 10.004], [8.172, 0.936, 8.847], [6.986, 9.878, 1.024], [1.578, 9.168, 0.644], [4.029, 8.618, 3.198], [0.499, 7.785, 4.991], [8.967, 2.873, 5.672], [9.488, 7.009, 1.585], [3.481, 5.649, 5.061], [7.373, 7.369, 9.294], [3.475, 3.255, 7.761], [7.694, 0.374, 4.452], [5.149, 0.111, 7.158], [10.62, 3.407, 8.764], [7.535, 4.584, 10.658], [10.36, 3.551, 1.944], [1.617, 6.537, 9.703], [8.209, 8.775, 6.578], [2.742, 0.07, 4.97], [2.159, 3.33, 0.129]], "Zn": [[7.27, 8.012, 3.585], [1.773, 6.053, 2.212], [6.391, 5.587, 5.729], [2.476, 8.665, 7.15], [5.824, 5.41, 2.736], [10.505, 9.099, 8.541], [10.317, 0.591, 0.187], [4.459, 8.763, 9.708], [1.881, 0.56, 8.732], [7.98, 1.798, 1.41], [9.876, 5.834, 7.423], [5.485, 2.797, 5.24], [7.101, 3.899, 7.875], [10.016, 9.654, 2.967], [4.631, 5.579, 10.326], [3.913, 0.337, 1.4], [0.046, 10.774, 5.896], [1.098, 3.596, 4.982], [5.175, 8.035, 6.449], [0.948, 1.175, 2.795], [9.062, 5.52, 4.338]]}}, "run_times": ["melt and quench on the learned potential PET-MAD-S 1.6 (with VASP's single points, to correct its pressure), 6 runs (100 to 102 atoms): 2,400 to 4,278 s each on 16 vCPUs (AMD EPYC, Intel Xeon).", "r²SCAN+rVV10 relaxation in VASP, 6 runs (100 to 102 atoms): 648 to 3,742 s each on 16 vCPUs (AMD EPYC, Intel Xeon).", "r²SCAN response to a field in VASP, 4 runs (100 to 102 atoms): 1,314 to 3,259 s each on 16 vCPUs (AMD EPYC, Intel Xeon).", "r²SCAN+rVV10 force constants in VASP, 4 runs (100 to 102 atoms): 1,707 to 2,786 s each on 16 vCPUs (AMD EPYC).", "r²SCAN+rVV10 elastic constants in VASP, 6 runs (100 to 102 atoms): 2,657 to 3,954 s each on 16 vCPUs (AMD EPYC).", "HSE06 levels in VASP, 4 runs (100 to 102 atoms): 291 to 449 s each on 16 vCPUs (AMD EPYC, Intel Xeon).", "r²SCAN optical spectrum in VASP, 4 runs (100 to 102 atoms): 1,619 to 2,781 s each on 16 vCPUs (AMD EPYC)."]}